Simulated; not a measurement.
{"formula": "SrCo3Ge2", "space_group": "P6_3/mmc", "property": "electric field gradients and quadrupole couplings", "method": {"name": "r²SCAN", "program": "dft", "known_error": "In our tests on 74 crystals, none a known magnet or with a U, 83 quadrupole couplings lay typically 10% from the measured ones, but small ones can be far off, and in four salts with nearly degenerate d orbitals Fe's Mössbauer splittings were mostly 1.6 to 3 times too large."}, "notes": ["The gradients are for atoms at rest. Vzz is the tensor's principal value of largest size. A coupling is the size of eQVzz/h, for the isotope's tabulated quadrupole moment Q (Stone, IAEA, INDC(NDS)-0833, 2021). A site's number counts its element's sites in the structure's order.", "The gradients are those of the magnetic state, whose order, uneven filling of the orbitals or slight distortion can give a site a gradient or an asymmetry that the structure's symmetry forbids. Where it makes a site's atoms differ, the largest is given. An NQR line leaves out the hyperfine field of that order, which would split it.", "The remaining notes are on the crystal's structure and ground state.", "r²SCAN puts the magnetic metals Cr, Fe and Co too low in energy beside many of their compounds, so one that has been made can seem unstable, most of all where that element is among its competing phases.", "r²SCAN can give a metal moments that are too large, or that the real one lacks, and can choose the wrong order."], "caution": "Some of these results are doubtful; see the notes after them.", "values": {"sites": {"Sr": {"Vzz_1e21_V_per_m2": -2.45, "asymmetry": 0.0, "isotope": "87Sr", "quadrupole_coupling_size_MHz": 18.1, "highest_NQR_line_MHz": 3.01}, "Co1": {"Vzz_1e21_V_per_m2": -1.91, "asymmetry": 0.0, "Vzz_axis": "along c", "isotope": "59Co", "quadrupole_coupling_size_MHz": 19.4, "highest_NQR_line_MHz": 4.16}, "Co2": {"Vzz_1e21_V_per_m2": -0.86, "asymmetry": 0.0, "Vzz_axis": "along c (towards a neighbouring Ge)", "isotope": "59Co", "quadrupole_coupling_size_MHz": 8.77, "highest_NQR_line_MHz": 1.88}, "Ge": {"Vzz_1e21_V_per_m2": -2.53, "asymmetry": 0.0, "isotope": "73Ge", "quadrupole_coupling_size_MHz": 12.0, "highest_NQR_line_MHz": 2.0}}}, "structure": {"cell": {"a": 4.017, "c": 14.609}, "sites": [["Sr", "2b", 0, 0, 0.25], ["Co", "2a", 0, 0, 0], ["Co", "4f", "1/3", "2/3", 0.056], ["Ge", "4f", "1/3", "2/3", 0.605]], "relaxed_in": "r²SCAN", "starting_structure": "a calculated one from the Alexandria database"}, "ground_state": {"method": "r²SCAN", "program": "dft", "energy_above_hull_meV_per_atom": 42, "magnetic_order": "antiferromagnetic"}, "notes_on_the_results": {"notes": ["By Löwdin's projections, Co1's d orbitals hold 7.61 electrons, and dxy + dx²−y² − (dxz + dyz)/2 − dz² is −0.24, with z along the axis of Vzz; Co2's d orbitals hold 7.89 electrons, and dxy + dx²−y² − (dxz + dyz)/2 − dz² is −0.09, with z along the axis of Vzz. These counts move charge from anions to cations, so they compare only between sites with like neighbours, and to about 0.03 electron. A positive imbalance makes Vzz more positive, but uneven p orbitals, which aren't counted, often outweigh it.", "At Sr and Ge, a coarser mesh of k-points may change the gradient by up to a quarter, or by 0.04 × 10²¹ V/m² where it is small."]}, "run_times": {"this_property": ["r²SCAN single point with electric field gradients, 2 runs (12 atoms, spin-polarised): 35 s (576 k-points) and 38 s (1,280 k-points) on 16 vCPUs (AMD EPYC).", "r²SCAN single point (12 atoms, 576 k-points, spin-polarised): 62 s on 16 vCPUs (Intel Xeon).", "Together these used 36 vCPU-minutes."]}}